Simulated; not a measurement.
{"formula": "AgTaO(SeO3)2", "space_group": "Cmcm", "property": "Seebeck coefficient against doping and temperature", "of": {"carriers": "electrons"}, "method": {"name": "Boltzmann equation at a constant relaxation time, on r²SCAN's bands with spin–orbit coupling and without rVV10", "program": "The DFT code and BoltzTraP2 26.3.1", "known_error": "In our only tests with gaps over 1 eV in r²SCAN, on three oxides and TiCoSb, whose gaps reach 2.2 eV, it fell short of all 14 measured coefficients, typically by a third."}, "notes": ["BoltzTraP2 interpolated the bands from 179 k-points that symmetry leaves distinct, and misses further points near the edges by about 1 meV.", "Each mass is that of one parabolic band with as many electrons and the same conductivity or Seebeck coefficient.", "The values without an axis are for grains of all orientations side by side.", "While one sign of carrier conducts, the coefficient depends on how the relaxation time changes with energy, and not on its length. The second set of values has scattering in proportion to the density of states, which in doped crystals missed measurements by more, nearly always falling short, and sometimes had the wrong sign.", "Doping only moves the Fermi level in the static crystal's bands, which is crude at 10²¹ per cm³. Phonon drag and polarons are left out, and whether the crystal can be so doped or so heated isn't calculated.", "The remaining notes are on the crystal's structure and ground state.", "r²SCAN+rVV10 puts Cu's and Ag's filled d levels too high, so such a compound's gap is typically 0.8 to 1.5 eV too narrow, and can close.", "With spin–orbit coupling a gap in r²SCAN+rVV10 is usually too narrow, so it needn't be nearer the real one than the gap without."], "caution": "Some of these results are doubtful; see the notes after them.", "structure": {"cell": {"a": 10.675, "b": 7.766, "c": 7.28}, "sites": [["Ag", "4a", 0, 0, 0], ["Ta", "4b", 0, 0.5, 0], ["Se", "8g", 0.2128, 0.2368, 0.25], ["O", "4c", 0, 0.5838, 0.25], ["O", "8g", 0.1469, 0.0425, 0.25], ["O", "16h", 0.1317, 0.3291, 0.0656]], "relaxed_in": "r²SCAN+rVV10", "starting_structure": "a measured one from the Crystallography Open Database"}, "values": {"net_doping_per_cm3": [1e+18, 1e+19, 1e+20, 1e+21], "seebeck_coefficient_microvolt_per_K": {"300 K": [-640, -442, -248, -72], "600 K": [-714, -516, -318, -132], "900 K": [-759, -561, -363, -173]}, "seebeck_coefficient_with_scattering_by_density_of_states_microvolt_per_K": {"300 K": [-571, -375, -194, -45], "600 K": [-672, -474, -278, -102], "900 K": [-723, -525, -328, -142]}, "seebeck_coefficient_by_axis_microvolt_per_K": {"a": {"300 K": [-615, -417, -223, -47], "600 K": [-687, -489, -292, -109], "900 K": [-738, -540, -342, -158]}, "b": {"300 K": [-641, -444, -248, -68], "600 K": [-709, -510, -313, -124], "900 K": [-756, -558, -360, -171]}, "c": {"300 K": [-644, -446, -251, -74], "600 K": [-717, -519, -321, -135], "900 K": [-762, -563, -365, -174]}}, "conductivity_over_relaxation_time_1e18_per_ohm_m_s": {"300 K": [0.018, 0.18, 1.8, 14], "600 K": [0.014, 0.14, 1.4, 12], "900 K": [0.012, 0.12, 1.2, 11]}, "conductivity_over_relaxation_time_by_axis_1e18_per_ohm_m_s": {"a": {"300 K": [0.0063, 0.062, 0.58, 3.4], "600 K": [0.004, 0.04, 0.38, 2.8], "900 K": [0.003, 0.03, 0.29, 2.4]}, "b": {"300 K": [0.0037, 0.036, 0.36, 2.8], "600 K": [0.0028, 0.028, 0.28, 2.3], "900 K": [0.0023, 0.023, 0.23, 2.0]}, "c": {"300 K": [0.045, 0.45, 4.4, 35], "600 K": [0.036, 0.36, 3.6, 31], "900 K": [0.031, 0.31, 3.1, 28]}}, "fermi_level_above_the_conduction_band_bottom_eV": {"300 K": [-0.12, -0.06, 0.0, 0.1], "600 K": [-0.31, -0.19, -0.07, 0.08], "900 K": [-0.52, -0.34, -0.16, 0.05]}, "conductivity_mass_in_electron_masses": {"300 K": [1.5, 1.6, 1.6, 2.0], "600 K": [2.0, 2.0, 2.0, 2.3], "900 K": [2.3, 2.3, 2.4, 2.6]}, "seebeck_mass_in_electron_masses": {"300 K": [3.1, 3.1, 3.1, 2.5], "600 K": [2.8, 2.8, 2.7, 2.6], "900 K": [2.6, 2.6, 2.6, 2.5]}, "highest_power_factor_over_relaxation_time_1e10_W_per_m_K2_s": {"300 K": 13, "600 K": 22, "900 K": 32}, "doping_at_that_power_factor_per_cm3": {"300 K": 3e+20, "600 K": 6e+20, "900 K": 1e+21}, "seebeck_coefficient_at_that_power_factor_microvolt_per_K": {"300 K": -172, "600 K": -175, "900 K": -173}, "gap_of_these_bands_eV": 2.4}, "ground_state": {"method": "r²SCAN+rVV10", "program": "dft", "energy_above_hull_meV_per_atom": 0, "magnetic_order": "none"}, "notes_on_the_results": {"notes": ["The bands have a gap of 2.40 eV, against a gap of 2.52 eV without spin–orbit coupling.", "Within 0.3 eV of their bottom, the conduction bands have minima at the zone-boundary point k = (1, 0, 0) (one valley) and at the zone-boundary point k = (1, 0, 0) (one valley, 0.10 eV higher). Here k is in the reciprocal axes of the conventional cell. Valleys with a barrier of under 15 meV between them count as one.", "The highest power factor is sought among the dopings of 10¹⁷ to 10²¹ per cm³ that give the coefficient the carriers' own sign, and leave the Fermi level within 0.5 eV of the gap. At 900 K it is still rising at one of those limits."]}, "run_times": {"this_property": ["r²SCAN single point, 2 runs (22 atoms): 14 s (36 k-points) and 23 s (128 k-points) on 4 vCPUs (AMD EPYC).", "r²SCAN single point with band energies (22 atoms, 36 k-points, bands at 53 k-points): 12 s on 16 vCPUs (AMD EPYC).", "r²SCAN single point with band energies (22 atoms, 36 k-points, bands at 21 k-points): 20 s on 4 vCPUs (AMD EPYC).", "r²SCAN+SOC single point with band energies, 3 runs (22 atoms, 36 k-points): from 24 s (bands at 32 k-points) to 67 s (bands at 107 k-points) on 16 vCPUs (AMD EPYC), summing to 2.2 min.", "BoltzTraP2, band interpolation and Boltzmann transport (22 atoms, 12 bands, 179 irreducible k-points): 6 s on 4 vCPUs (AMD EPYC).", "BoltzTraP2, band interpolation and search for valleys (22 atoms, 12 bands, 179 irreducible k-points): 3 s on 4 vCPUs (AMD EPYC).", "Together these used 43 vCPU-minutes."]}}